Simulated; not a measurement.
{"formula": "K3Pr(PO4)2", "space_group": "P2_1/m", "property": "refractive index and optical absorption", "method": {"name": "r²SCAN by independent particles, moved to HSE06's gap, without excitons, local fields, phonons or spin–orbit coupling", "program": "our DFT code"}, "notes": ["The 4f electrons of Pr are held in the core, so every transition from or to them is missing, and the real crystal can absorb light below these onsets.", "The onsets share the error of HSE06's gap. In our tests on 19 crystals other than halides to which it gave over 6 eV, HSE06 missed the measured gap, mostly an edge of absorption, by 0.65 eV on average, and was usually too narrow.", "The remaining notes are on the crystal's structure and ground state.", "Pr is calculated as trivalent, with its 4f electrons held in the core, so their moment and levels are left out. Its PAW file is pslibrary's, regenerated with an added f projector that was set by agreement with VASP.", "Pr's filled 4f level can really lie above the anions' bands, and narrow the gap greatly.", "The gap in r²SCAN is usually too narrow, unless a real 4f level lies inside it."], "structure": {"cell": {"a": 7.459, "b": 5.655, "c": 9.596, "beta": 90.76}, "sites": [["K", "2e", 0.0085, 0.25, 0.1897], ["K", "2e", 0.3003, 0.25, 0.9171], ["K", "2e", 0.8625, 0.25, 0.5951], ["Pr", "2e", 0.5073, 0.25, 0.2932], ["P", "2e", 0.3005, 0.25, 0.5749], ["P", "2e", 0.7374, 0.25, 0.9148], ["O", "2e", 0.216, 0.25, 0.4265], ["O", "2e", 0.5063, 0.25, 0.5576], ["O", "2e", 0.6805, 0.25, 0.0694], ["O", "2e", 0.9408, 0.25, 0.901], ["O", "4f", 0.2421, 0.0268, 0.6548], ["O", "4f", 0.3418, 0.5276, 0.1578]], "relaxed_in": "r²SCAN", "starting_structure": "a calculated one from the Materials Project"}, "values": {"refractive_index_at_long_wavelengths": 1.65, "electronic_permittivity": 2.71, "refractive_index_at_589_nm": 1.66, "refractive_index_at_589_nm_by_polarisation": {"at 23° from a": 1.66, "along b": 1.66, "at 23° from c": 1.67}, "birefringence_at_long_wavelengths": 0.01, "birefringence_at_589_nm": 0.011, "abbe_number": 67, "onset_of_direct_absorption_at_1_per_μm_eV": 6.9, "onset_above_band_gap_eV": 0.26, "onset_of_direct_absorption_at_10_per_μm_eV": 7.41, "direct_absorption_at_589_nm_per_μm": 0, "efficiency_of_an_ideal_solar_cell_0.5_μm_thick_by_direct_absorption_percent": 0.0}, "ground_state": {"method": "r²SCAN", "program": "our DFT code", "energy_above_hull_meV_per_atom": 0, "magnetic_order_without_4f_moments": "none"}, "notes_on_the_results": {"notes": ["Every transition is moved up by 1.08 eV, which makes the least direct gap 6.67 eV, as in HSE06. The band gap in HSE06 is 6.64 eV, and without phonons nothing is absorbed between the two.", "The transition across r²SCAN's least direct gap, at Γ, is weak: its Kane energy 2|p|²/m is 0.18 eV, as a mean over polarisations. The first transition at that point whose mean Kane energy is 1 eV or more lies 0.61 eV higher.", "Some polarisation reaches 1 per μm at 6.75 eV, and at 7.06 eV all of them do, a spread of 0.31 eV. The first polarisation lies along b and the last at 33° from a, 90° apart.", "Up to 14 eV, the mean ε₂, smoothed, has peaks of 1.7 at 7.8 eV and 3.2 at 10.5 eV."], "on_the_method": {"known_error": "We have no test with 4f electrons held in the core, and in our tests on 54 other crystals with direct gaps over 1.2 eV, it missed the refractive index measured below the gap by 3% on average."}}, "run_times": {"this_property": ["Our DFT code, HSE06 single point with band energies (28 atoms, 18 k-points, bands at 7 k-points): 3.7 min on 16 vCPUs (AMD EPYC).", "Our DFT code, r²SCAN single point with independent-particle optics, 2 runs (28 atoms, 48 k-points): 17 s (1 k-point for the optics, 69 empty bands) and 3.6 min (102 empty bands) on 16 vCPUs (AMD EPYC).", "Together these used 2.0 vCPU-hours."]}}